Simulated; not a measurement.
{"material": "amorphous Hf₈₅La₁₅ oxynitride with 38% N", "family": "amorphous high-κ oxides", "design": {"base": "Hf", "second": "La", "second_percent": 15, "third": null, "third_percent": 0, "fourth": null, "fourth_percent": 0, "nitrogen": 38}, "nominal_atomic_percent": {"Hf": 32.47, "La": 5.73, "N": 23.48, "O": 38.31}, "method": "One cell of this glass, which learned potentials quenched from the melt and DFT then relaxed. One cell's values scatter about the glass's. Springs kept the hot anions from pairing. So fast a quench leaves more disorder than a real glass has, and the composition may really crystallise or unmix. VASP then calculated the cells in r²SCAN+rVV10 at one k-point, without spin. A cell counts as relaxed if no force is over 0.15 eV/Å. A learned potential proposes how the ions follow a strain or a field, and directions in which it slides are pinned. That can leave one cell's modulus a fifth too high. The moduli are Voigt's averages, an upper bound. Neighbours are counted within 1.32 times the cation's usual distance to its three nearest anions, and their means are over the cations. The mean bond length averages each kind of bond's median. The formation energy is from the elements' crystals and molecules, whose runs had their own cutoff and k-meshes, with no correction. The electrons' responses are plain r²SCAN's. The spectrum is of independent electrons on a finer mesh, with the empty bands raised by HSE06's shift. Tauc's line is fitted where α is 30,000 to 200,000 per cm, and no gap is given where it ends well below the cells' lowest transitions. The index is at 633 nm, from ε∞ in a finite field, with that spectrum's dispersion.", "check_against_measurements": {"summary": "Against measurements on dense films and bulk glasses of oxides and oxynitrides, this method's mean error, and its root-mean-square error in a change, were: density 1% low and 5% (45 cases); Young's modulus 18% low and 21% (29 cases); index 1% high and 3% (34 cases); dielectric constant κ 3% low and 37% (76 cases); Tauc gap 13% low and 23% (31 cases, and 1 with no value). Over amorphous materials of all sorts, they were 1% high and 2% for 50 bond lengths, and 1% high and 13% for 53 coordination numbers. No formation energy or thermal conductivity was compared.", "properties": {"density": {"bar": "met", "least_change_taken_as_resolved": "12%"}, "Young's modulus": {"bar": "missed, with an error in a change of 21% (23% among films), against a bar of 11% and 64% for predicting no change", "least_change_taken_as_resolved": "26%"}, "refractive index": {"bar": "missed, with an error in a change of 4.1% among films, against a bar of 3.5% and 19% for predicting no change", "least_change_taken_as_resolved": "7%"}, "dielectric constant κ": {"bar": "missed, with an error in a change of 37% (45% among films), against a bar of 15% and 90% for predicting no change", "least_change_taken_as_resolved": "57%"}, "Tauc gap": {"bar": "missed, with an error in a change of 23%, against a bar of 9% and 39% for predicting no change", "least_change_taken_as_resolved": "26%"}, "mean bond length": {"bar": "missed, with an error in a change of 2.7% among films, against a bar of 2% and 22% for predicting no change", "least_change_taken_as_resolved": "4%"}, "mean coordination number": {"bar": "missed, with an error in a change of 13% (15% among films), against a bar of 10% and 69% for predicting no change", "least_change_taken_as_resolved": "17%"}}}, "atoms_in_the_cell": {"Hf": 33, "La": 5, "N": 23, "O": 39}, "density_g_per_cm3": 9.112, "youngs_modulus_gpa": 127.683, "mean_coordination": 5.921, "mean_bond_length_angstrom": 2.186, "formation_energy_ev_per_atom": -2.944, "bulk_modulus_gpa": 111.801, "shear_modulus_gpa": 48.747, "failures": [], "structure_from_the_learned_potential": {"cubic_cell_side_angstrom": 11.165, "positions_angstrom": {"Hf": [[0.903, 9.13, 7.304], [6.103, 11.109, 9.772], [0.034, 11.016, 9.612], [5.909, 8.197, 0.985], [8.772, 7.555, 1.738], [8.277, 11.03, 1.23], [4.493, 4.77, 5.543], [10.536, 5.884, 4.079], [5.611, 7.372, 4.142], [6.179, 2.615, 7.913], [7.25, 5.25, 10.097], [2.913, 7.262, 2.356], [10.66, 5.851, 7.251], [4.038, 5.606, 8.517], [1.754, 3.466, 6.369], [2.598, 3.858, 2.978], [2.102, 6.8, 5.437], [1.301, 3.596, 9.713], [7.415, 1.143, 4.618], [9.938, 10.129, 4.247], [10.821, 2.091, 3.496], [4.399, 1.254, 4.852], [1.953, 10.433, 4.366], [0.442, 6.72, 10.454], [3.387, 0.693, 7.919], [0.395, 9.186, 1.603], [8.649, 8.036, 9.656], [7.375, 5.381, 6.938], [5.946, 8.456, 7.823], [10.026, 4.259, 1.289], [3.737, 4.845, 0.351], [8.639, 10.823, 7.797], [0.955, 1.425, 0.894]], "La": [[2.997, 9.078, 10.083], [9.534, 2.764, 6.645], [8.845, 2.229, 10.221], [4.657, 1.372, 1.415], [6.986, 4.387, 2.68]], "N": [[11.103, 4.744, 10.84], [7.512, 9.27, 1.591], [1.078, 10.627, 0.26], [7.311, 6.858, 8.293], [7.402, 1.086, 8.596], [9.245, 5.433, 5.922], [7.45, 7.123, 11.049], [1.787, 10.58, 8.517], [9.188, 5.66, 2.592], [2.519, 5.237, 9.841], [7.918, 4.005, 8.473], [6.786, 0.896, 0.386], [0.235, 11.108, 3.186], [10.204, 7.995, 0.238], [4.367, 3.653, 1.943], [8.069, 4.121, 0.443], [10.051, 8.452, 3.142], [2.954, 5.437, 6.769], [5.443, 4.568, 7.353], [3.29, 3.258, 4.879], [7.367, 9.536, 8.878], [10.254, 2.162, 1.462], [3.8, 6.338, 4.195]], "O": [[1.316, 7.798, 8.894], [2.306, 2.498, 8.086], [0.228, 10.171, 5.67], [8.583, 0.17, 3.232], [4.396, 7.528, 8.704], [3.49, 0.261, 3.356], [6.04, 8.22, 5.877], [4.767, 1.478, 9.38], [2.847, 0.353, 5.916], [6.351, 5.48, 4.905], [7.21, 2.536, 6.142], [0.731, 5.084, 5.563], [10.036, 6.639, 9.004], [6.718, 6.804, 2.553], [9.035, 2.582, 4.27], [5.908, 0.02, 5.154], [10.221, 9.507, 8.384], [0.239, 1.813, 10.157], [10.084, 0.999, 8.199], [8.677, 11.013, 5.814], [9.406, 10.95, 10.706], [2.017, 9.042, 2.885], [4.691, 10.208, 8.347], [1.178, 6.736, 3.63], [4.273, 6.778, 0.767], [1.726, 2.143, 2.633], [2.416, 8.765, 5.823], [2.282, 5.388, 1.701], [4.702, 1.828, 6.806], [0.208, 4.032, 7.883], [0.133, 4.149, 3.158], [1.698, 7.808, 0.651], [2.427, 2.734, 0.084], [4.664, 8.45, 2.708], [0.416, 2.302, 5.445], [0.208, 7.433, 6.278], [5.296, 4.805, 10.145], [5.968, 2.054, 3.484], [5.045, 9.718, 11.092]]}}, "structure_relaxed_by_dft": {"cubic_cell_side_angstrom": 11.113, "positions_angstrom": {"Hf": [[0.938, 9.071, 7.22], [6.128, 11.111, 9.723], [0.067, 10.965, 9.504], [5.936, 8.286, 1.073], [8.727, 7.491, 1.802], [8.361, 11.095, 1.235], [4.448, 4.677, 5.481], [10.428, 5.979, 4.103], [5.632, 7.316, 4.151], [6.108, 2.664, 7.897], [7.225, 5.319, 10.076], [2.95, 7.207, 2.362], [10.628, 5.848, 7.273], [3.974, 5.592, 8.457], [1.663, 3.393, 6.314], [2.389, 3.843, 2.95], [2.086, 6.72, 5.397], [1.334, 3.51, 9.683], [7.34, 1.122, 4.604], [9.867, 9.984, 4.22], [10.574, 1.991, 3.452], [4.321, 1.259, 4.78], [1.929, 10.358, 4.297], [0.52, 6.626, 10.416], [3.396, 0.685, 7.836], [0.441, 9.126, 1.547], [8.68, 8.094, 9.682], [7.304, 5.497, 6.917], [5.952, 8.449, 7.824], [10.0, 4.227, 1.302], [3.778, 4.856, 0.382], [8.619, 10.796, 7.736], [0.918, 1.33, 0.913]], "La": [[3.017, 9.024, 10.025], [9.394, 2.839, 6.587], [8.848, 2.304, 10.111], [4.629, 1.396, 1.358], [7.014, 4.296, 2.739]], "N": [[11.059, 4.662, 10.776], [7.578, 9.332, 1.75], [1.139, 10.516, 0.191], [7.316, 6.905, 8.356], [7.401, 1.142, 8.52], [9.186, 5.446, 5.959], [7.432, 7.207, 11.059], [1.819, 10.502, 8.448], [9.127, 5.596, 2.612], [2.492, 5.209, 9.836], [7.85, 4.06, 8.418], [6.842, 0.952, 0.377], [0.192, 10.903, 3.018], [10.212, 7.918, 0.321], [4.272, 3.634, 1.968], [8.041, 4.152, 0.431], [10.016, 8.163, 3.354], [2.899, 5.335, 6.719], [5.408, 4.61, 7.3], [3.161, 3.223, 4.801], [7.367, 9.555, 8.858], [10.098, 2.083, 1.394], [3.818, 6.293, 4.195]], "O": [[1.331, 7.693, 8.78], [2.266, 2.444, 8.043], [0.214, 10.121, 5.59], [8.735, 0.368, 3.253], [4.375, 7.506, 8.643], [3.426, 0.265, 3.274], [6.168, 8.05, 5.917], [4.779, 1.531, 9.3], [2.815, 0.334, 5.866], [6.325, 5.412, 4.865], [7.118, 2.478, 6.106], [0.678, 5.043, 5.541], [10.006, 6.63, 9.033], [6.731, 6.809, 2.561], [8.82, 2.741, 4.172], [5.82, 0.007, 5.145], [10.197, 9.466, 8.304], [0.221, 1.775, 10.127], [10.074, 1.025, 8.106], [8.598, 10.902, 5.748], [9.393, 10.785, 10.625], [2.016, 8.932, 2.89], [4.704, 10.19, 8.32], [1.237, 6.572, 3.582], [4.351, 6.776, 0.799], [1.562, 2.078, 2.669], [2.42, 8.711, 5.756], [2.257, 5.381, 1.622], [4.63, 1.927, 6.717], [0.186, 4.001, 7.874], [0.091, 4.079, 3.106], [1.758, 7.771, 0.622], [2.41, 2.599, 0.119], [4.671, 8.439, 2.76], [0.282, 2.248, 5.374], [0.191, 7.392, 6.205], [5.285, 4.798, 10.062], [5.896, 2.016, 3.457], [5.037, 9.771, 11.086]]}}, "run_times": ["melt and quench on the learned potential PET-MAD-S 1.6 (with VASP's single points, to correct its pressure), 6 runs (100 to 102 atoms): 4,204 to 6,173 s each on 4 vCPUs (Intel Xeon).", "r²SCAN+rVV10 relaxation in VASP, 6 runs (100 to 102 atoms): 1,071 to 7,020 s each on 16 vCPUs (AMD EPYC, Intel Xeon).", "r²SCAN response to a field in VASP, 4 runs (102 atoms): 1,774 to 4,652 s each on 16 vCPUs (AMD EPYC, Intel Xeon).", "r²SCAN+rVV10 force constants in VASP, 4 runs (102 atoms): 1,076 to 1,213 s each on 16 vCPUs (AMD EPYC).", "r²SCAN+rVV10 elastic constants in VASP, 6 runs (100 to 102 atoms): 1,475 to 2,035 s each on 16 vCPUs (AMD EPYC).", "HSE06 levels in VASP, 4 runs (102 atoms): 472 to 572 s each on 16 vCPUs (AMD EPYC).", "r²SCAN optical spectrum in VASP, 4 runs (102 atoms): 1,140 to 1,505 s each on 16 vCPUs (AMD EPYC)."]}